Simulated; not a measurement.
{"material": "Al0.75Sc0.25N with Zn on 12.5% of the cation sites and compensating vacancies on 4.17% of the N sites, stress-free", "series": ["Wurtzites with 6 Zn on cation sites and 2 anion vacancies, in a cell of 48 formula units, stress-free: the host changes", "Al0.75Sc0.25N with 6 X on cation sites and 2 anion vacancies, in a cell of 48 formula units, stress-free: the element X changes", "Al0.75Sc0.25N with 3n Zn on cation sites and n anion vacancies, in a cell of 48 formula units, stress-free: the number n changes"], "method": "Plane-wave PAW DFT in our DFT code, with static nuclei, in a neutral periodic cell of 48 formula units, Al30Sc12Zn6N46. Structures were searched with the learned potential PET-MAD, which also proposed the steps, and relaxed on r²SCAN+rVV10's forces at the k-point (¼, ¼, ¼). Values in r²SCAN, PBEsol and LDA are each relaxed again in that functional, on its own lattice, and HSE06's are single points on the r²SCAN+rVV10 structures. Energies, gaps and charges are taken on four k-points that include Γ, after a search for lower electronic states, which also tries spin in the main method, and in the others if the gap is narrow. A gap is between the last filled and the first empty level there, a defect's included. The smooth cutoff is centred at 570 eV, or 510 eV in HSE06. The cell's size and c/a are free, and it keeps its hexagonal or cubic shape. The cations are in one fixed quasi-random arrangement. Coordinations are Hoppe's effective ones, with their weighted bond lengths. PET-MAD tried each compensating vacancy or guest anion on each site in turn, separately in each stress-free phase. The layered structure is the wurtzite's own cell, relaxed with each column's mean buckling held at zero, so it needn't be a minimum. Rock salt and zinc blende have a quasi-random arrangement of their own. Two cells' levels are lined up by the mean electrostatic potential at their N atoms. There is no vibrational, surface or interface energy.", "known_errors": ["The checks against measurements give mean differences, for r²SCAN+rVV10 unless another method is named. Our marks were set beforehand. A value's is in brackets, and changes between compositions or stresses have to be within 50% of their size, with 80% going the right way.", "The lattice constant a, against AlScN and GaScN films: 0.8% off on 13 values (mark 1%); the changes are 31% off; 9 of 9 go the right way. This met our marks.", "The ratio c/a, against AlScN, AlBN, GaScN and ZnMgO films: 0.9% off on 20 values (mark 1.5%); the changes are 33% off; 12 of 12 go the right way. This met our marks.", "The HSE06 gap, against AlScN, AlBN, AlYN and ZnMgO films: 12% off on 13 values (mark 10%); the changes are 39% off; 7 of 8 go the right way. This missed our marks.", "The dopant's share past which rock salt is lower than wurtzite, against where it first appears in films: 33% off on 4 values (mark 25%). This missed our marks. It's 49% against 35 to 40% in AlScN, 37% against 58% in ZnMgO, and 19% against 30% in AlCrN.", "Other dopants weren't checked, nor the effects of vacancies or strain.", "VASP's r²SCAN+rVV10 differs by 1% on 7 energies (of 339 meV per formula unit on average).", "In undoped crystals, on 33 energies (of 350 meV per formula unit on average), the differences from the RPA are 3% for r²SCAN+rVV10, 5% for r²SCAN, 9% for PBEsol, 6% for LDA and 4% for HSE06.", "A doped cell's stress-free phases are searched twice, the second time harder. So a lower form may remain.", "Another quasi-random arrangement of the dopants changed 36 energies between phases by 5% on average, and 27 meV per formula unit at most."], "energy_over_the_wurtzite_phase_meV_per_formula_unit": {"layered hexagonal (held flat)": {"r²SCAN+rVV10": 76.5, "r²SCAN": 87.1, "PBEsol": 48.6, "LDA": 41.2, "HSE06": 80.6, "methods_agree_on_the_sign": "yes"}, "rock salt": {"r²SCAN+rVV10": 109.2, "r²SCAN": 154.1, "PBEsol": 44.9, "LDA": 24.2, "HSE06": 125.0, "methods_agree_on_the_sign": "yes"}, "zinc blende": {"r²SCAN+rVV10": 71.1, "r²SCAN": 69.9, "PBEsol": 64.1, "LDA": 67.3, "HSE06": 77.4, "methods_agree_on_the_sign": "yes"}}, "lowest_of_these": {"r²SCAN+rVV10": "wurtzite", "r²SCAN": "wurtzite", "PBEsol": "wurtzite", "LDA": "wurtzite", "HSE06": "wurtzite"}, "changes": {"from": "AlN with Sc on 25% of the cation sites, stress-free", "the layered hexagonal (held flat) phase's energy over the wurtzite phase's, in meV per formula unit": {"r²SCAN+rVV10": -35.1, "r²SCAN": -35.2, "PBEsol": -26.2, "LDA": -25.2, "HSE06": -29.1, "methods_agree_on_the_sign": "yes"}, "the rock salt phase's energy over the wurtzite phase's, in meV per formula unit": {"r²SCAN+rVV10": -48.5, "r²SCAN": -48.3, "PBEsol": -29.6, "LDA": -29.2, "HSE06": -35.3, "methods_agree_on_the_sign": "yes"}, "the zinc blende phase's energy over the wurtzite phase's, in meV per formula unit": {"r²SCAN+rVV10": -28.7, "r²SCAN": -29.0, "PBEsol": -29.3, "LDA": -29.2, "HSE06": -26.3, "methods_agree_on_the_sign": "yes"}, "the wurtzite phase's gap, in eV": {"r²SCAN+rVV10": -2.41, "r²SCAN": -2.37, "PBEsol": -2.17, "LDA": -2.15, "HSE06": -2.6, "methods_agree_on_the_sign": "yes"}, "the wurtzite phase's last filled and first empty levels, in eV": {"HSE06": [0.56, -2.03]}}, "phases": {"wurtzite": {"search": "PET-MAD relaxed 211 starts, of which 188 kept this phase, and r²SCAN+rVV10 refined 18.", "r²SCAN+rVV10": {"a_A": 3.257, "c_A": 4.998, "c_over_a": 1.535, "mean_u": 0.4038, "least_and_most_buckling_of_a_column_A": [-0.1, 0.62], "volume_per_cation_site_A3": 22.96, "by_element": {"Al": {"coordination": 3.9, "bond_A": 1.893, "bader_charge_e": 2.49}, "Zn": {"coordination": 3.3, "bond_A": 1.996, "bader_charge_e": 1.03}, "Sc": {"coordination": 3.9, "bond_A": 2.081, "bader_charge_e": 1.88}, "N": {"coordination": 3.8, "bond_A": 1.933, "bader_charge_e": -2.25}}}, "r²SCAN": {"a_A": 3.261, "c_A": 5.015}, "PBEsol": {"a_A": 3.263, "c_A": 4.987}, "LDA": {"a_A": 3.237, "c_A": 4.936}, "gap_eV": {"r²SCAN+rVV10": 1.52, "r²SCAN": 1.6, "PBEsol": 1.26, "LDA": 1.25, "HSE06": 2.21}, "lowest_sites_found": [{"what": "anion vacancy", "bonded_sites": ["Al", "Al", "Sc", "Zn"], "nearest_dopant_A": 2.0, "nearest_vacancy_A": 3.1}, {"what": "anion vacancy", "bonded_sites": ["Al", "Al", "Zn", "Zn"], "nearest_dopant_A": 2.0, "nearest_vacancy_A": 3.1}]}, "layered hexagonal (held flat)": {"r²SCAN+rVV10": {"a_A": 3.42, "c_A": 4.289, "c_over_a": 1.254, "mean_u": 0.5, "least_and_most_buckling_of_a_column_A": [0.0, 0.0], "volume_per_cation_site_A3": 21.72, "by_element": {"Al": {"coordination": 4.4, "bond_A": 1.955, "bader_charge_e": 2.5}, "Zn": {"coordination": 3.7, "bond_A": 2.037, "bader_charge_e": 1.05}, "Sc": {"coordination": 4.8, "bond_A": 2.112, "bader_charge_e": 1.88}, "N": {"coordination": 4.4, "bond_A": 1.993, "bader_charge_e": -2.26}}}, "r²SCAN": {"a_A": 3.426, "c_A": 4.297}, "PBEsol": {"a_A": 3.425, "c_A": 4.281}, "LDA": {"a_A": 3.397, "c_A": 4.239}, "gap_eV": {"r²SCAN+rVV10": 0.4, "r²SCAN": 0.5, "PBEsol": 0.22, "LDA": 0.23, "HSE06": 0.93}, "last_filled_and_first_empty_levels'_shifts_from_the_wurtzite_phase_eV": {"HSE06": [0.78, -0.5]}}, "rock salt": {"search": "PET-MAD relaxed 171 starts, of which 171 kept this phase, and r²SCAN+rVV10 refined 10.", "r²SCAN+rVV10": {"a_A": 4.206, "volume_per_cation_site_A3": 18.61, "by_element": {"Al": {"coordination": 5.6, "bond_A": 2.046, "bader_charge_e": 2.52}, "Sc": {"coordination": 5.8, "bond_A": 2.165, "bader_charge_e": 1.89}, "Zn": {"coordination": 5.0, "bond_A": 2.119, "bader_charge_e": 1.08}, "N": {"coordination": 5.7, "bond_A": 2.078, "bader_charge_e": -2.28}}}, "r²SCAN": {"a_A": 4.213}, "PBEsol": {"a_A": 4.206}, "LDA": {"a_A": 4.169}, "gap_eV": {"r²SCAN+rVV10": 1.32, "r²SCAN": 1.37, "PBEsol": 1.01, "LDA": 1.03, "HSE06": 1.99}, "last_filled_and_first_empty_levels'_shifts_from_the_wurtzite_phase_eV": {"HSE06": [0.7, 0.48]}, "lowest_sites_found": [{"what": "anion vacancy", "bonded_sites": ["Al", "Al", "Al", "Al", "Zn", "Zn"], "nearest_dopant_A": 2.1, "nearest_vacancy_A": 3.0}, {"what": "anion vacancy", "bonded_sites": ["Al", "Al", "Sc", "Zn", "Zn", "Zn"], "nearest_dopant_A": 2.1, "nearest_vacancy_A": 3.0}]}, "zinc blende": {"search": "PET-MAD relaxed 171 starts, of which 171 kept this phase, and r²SCAN+rVV10 refined 4.", "r²SCAN+rVV10": {"a_A": 4.525, "volume_per_cation_site_A3": 23.17, "by_element": {"Al": {"coordination": 3.9, "bond_A": 1.9, "bader_charge_e": 2.48}, "Sc": {"coordination": 3.9, "bond_A": 2.067, "bader_charge_e": 1.86}, "Zn": {"coordination": 3.2, "bond_A": 1.96, "bader_charge_e": 0.96}, "N": {"coordination": 3.8, "bond_A": 1.935, "bader_charge_e": -2.23}}}, "r²SCAN": {"a_A": 4.533}, "PBEsol": {"a_A": 4.528}, "LDA": {"a_A": 4.49}, "gap_eV": {"r²SCAN+rVV10": 1.2, "r²SCAN": 1.27, "PBEsol": 1.04, "LDA": 1.03, "HSE06": 1.91}, "last_filled_and_first_empty_levels'_shifts_from_the_wurtzite_phase_eV": {"HSE06": [-0.12, -0.43]}, "lowest_sites_found": [{"what": "anion vacancy", "bonded_sites": ["Al", "Sc", "Zn", "Zn"], "nearest_dopant_A": 2.0, "nearest_vacancy_A": 3.2}, {"what": "anion vacancy", "bonded_sites": ["Al", "Zn", "Zn", "Zn"], "nearest_dopant_A": 2.0, "nearest_vacancy_A": 3.2}]}}, "r²SCAN+rVV10_structure_of_the_wurtzite_phase": {"cell_A": [[9.771, 0.0, 0.0], [0.0, 11.283, 0.0], [0.0, 0.0, 9.997]], "fractional_positions": {"Al": "0.0006 0.0004 0.0041; 0.1606 0.2388 0.0047; 0.9968 0.1598 0.2550; 0.1669 0.4059 0.1894; 0.9921 0.9998 0.5037; 0.9921 0.1662 0.7557; 0.9943 0.5006 0.0105; 0.1601 0.9232 0.2608; 0.9676 0.5115 0.4046; 0.1631 0.7538 0.5111; 0.9904 0.6971 0.7563; 0.1616 0.9252 0.7501; 0.3331 0.1726 0.2657; 0.4998 0.4076 0.2684; 0.5115 0.2487 0.5062; 0.3418 0.5017 0.0150; 0.5056 0.7518 0.0008; 0.5090 0.9204 0.2608; 0.5157 0.7508 0.5080; 0.5053 0.9133 0.7477; 0.8386 0.2373 0.0041; 0.6658 0.1579 0.2612; 0.6754 0.9990 0.5054; 0.8344 0.2482 0.5037; 0.6748 0.1623 0.7479; 0.8346 0.7519 0.9992; 0.8370 0.9220 0.2545; 0.6783 0.5023 0.5059; 0.6778 0.6727 0.7575; 0.8380 0.9207 0.7505", "Zn": "0.1551 0.2230 0.5151; 0.1896 0.4017 0.7844; 0.0069 0.6931 0.2560; 0.8075 0.3979 0.7775; 0.6593 0.5065 0.9995; 0.8299 0.7539 0.5023", "Sc": "0.1606 0.7521 0.9947; 0.3322 0.9983 0.0108; 0.5048 0.2546 0.0010; 0.3365 0.9948 0.4849; 0.3313 0.1648 0.7399; 0.5049 0.4225 0.7361; 0.3368 0.6759 0.2489; 0.3259 0.5005 0.4843; 0.3362 0.6704 0.7441; 0.6731 0.9948 0.9939; 0.8146 0.4012 0.2145; 0.6717 0.6706 0.2434", "N": "0.0027 0.0014 0.1944; 0.1629 0.2411 0.1990; 0.9874 0.1606 0.4413; 0.9987 0.0049 0.6938; 0.1461 0.2525 0.7068; 0.9997 0.1628 0.9470; 0.1659 0.4178 0.9899; 0.0079 0.4962 0.2176; 0.1730 0.7706 0.1949; 0.0213 0.6519 0.4636; 0.1474 0.9113 0.4488; 0.1529 0.7612 0.7047; 0.9854 0.6504 0.9341; 0.1569 0.9264 0.9380; 0.3344 0.0048 0.2311; 0.5016 0.2461 0.2140; 0.3403 0.1828 0.4561; 0.5132 0.4143 0.4626; 0.3345 0.9844 0.6959; 0.5168 0.2432 0.6955; 0.3237 0.1717 0.9495; 0.4860 0.4246 0.9407; 0.3300 0.4834 0.2228; 0.5023 0.7692 0.1885; 0.3376 0.6835 0.4665; 0.5218 0.9101 0.4488; 0.3141 0.4981 0.6846; 0.5193 0.7529 0.6960; 0.3437 0.6604 0.9635; 0.4973 0.9074 0.9358; 0.6669 0.0000 0.2029; 0.8294 0.2227 0.1921; 0.6696 0.1639 0.4509; 0.8308 0.4100 0.4402; 0.6709 0.9983 0.7000; 0.8342 0.2413 0.6924; 0.6808 0.1697 0.9356; 0.8445 0.4051 0.9793; 0.6411 0.4945 0.2013; 0.8429 0.7666 0.1853; 0.6633 0.6591 0.4480; 0.8347 0.9254 0.4426; 0.6868 0.5145 0.6952; 0.8321 0.7598 0.7037; 0.6702 0.6791 0.9486; 0.8527 0.9110 0.9393"}}, "run_times": ["one phase's search with PET-MAD, and its r²SCAN+rVV10 relaxations in our DFT code, 6 runs (94 atoms): 414 to 2,717 s each on 8 vCPUs (AMD EPYC, AMD EPYC 9755, Intel Xeon).", "one route's r²SCAN+rVV10 relaxations and elastic bands in our DFT code, with starts and steps from PET-MAD (94 atoms): 2,024 s on 8 vCPUs (Intel Xeon).", "r²SCAN+rVV10 single points in our DFT code, with a search for lower electronic states and Bader charges (94 atoms): 852 s on 8 vCPUs (Intel Xeon).", "the phases, bands and saddle relaxed again in r²SCAN, in our DFT code, with steps from PET-MAD (94 atoms): 702 s on 8 vCPUs (Intel Xeon).", "r²SCAN single points in our DFT code, with a search for lower electronic states (94 atoms): 679 s on 8 vCPUs (Intel Xeon).", "the phases, bands and saddle relaxed again in PBEsol, in our DFT code, with steps from PET-MAD (94 atoms): 408 s on 8 vCPUs (AMD EPYC).", "PBEsol single points in our DFT code, with a search for lower electronic states (94 atoms): 220 s on 8 vCPUs (AMD EPYC).", "the phases, bands and saddle relaxed again in LDA, in our DFT code, with steps from PET-MAD (94 atoms): 579 s on 8 vCPUs (AMD EPYC).", "LDA single points in our DFT code, with a search for lower electronic states (94 atoms): 182 s on 8 vCPUs (AMD EPYC).", "HSE06 single points in our DFT code, with a search for lower electronic states (94 atoms): 7,827 s on 16 vCPUs (Intel Xeon)."]}